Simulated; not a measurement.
{"formula": "Bi2TeSe2", "space_group": "R-3m", "property": "point defect", "of": {"defect": "N on Te's site"}, "method": {"name": "r²SCAN+rVV10 supercell at one k-point, searched from several starting structures in PBEsol, corrected for its size, and set against HSE06's band edges", "program": "VASP 6.6.1, with our DFT code for the band edges and the permittivity, and pydefect 0.10.1 for the correction", "known_error": "Twenty-four acceptors' levels were 0.26 eV from measured ones on average, and mostly too deep; formation energies were 0.5 eV off for Schottky and Frenkel pairs, nearly all in halides, and a like calculation of neutral oxygen vacancies was 0.8 eV off."}, "notes": ["Charges from +1 to −1 were calculated, in a supercell of 50 atoms whose images lie 11.2 Å apart. There, at one mean-value k-point, away from Γ, VASP relaxed seven defect structures with PBEsol, and then, with r²SCAN+rVV10, the best at each charge that the defect held. A relaxation stops, often at its first step in the second functional, once it is predicted to gain under 4 meV more in the first or 8 meV in the second, and that gain is counted. One that runs out of steps may have up to 50 meV left. The size correction (after Kumagai and Oba) uses a static permittivity of 16 to 104 by axis.", "N₂ is taken as no richer than at 1000 K and 1 bar, and all else is at 0 K.", "Only the nearest neighbours are listed, so longer bonds may be left out.", "The remaining notes are on the crystal's structure and ground state.", "The ground state's two gaps alone don't show whether spin–orbit coupling has inverted the bands.", "Without spin–orbit coupling, the gap in r²SCAN+rVV10 of a compound of Pb, Bi or Po can be far wider than the real one, as it is in PbTe and Bi₂Te₃.", "With spin–orbit coupling a gap in r²SCAN+rVV10 is usually too narrow, unless the bands are inverted, so it needn't be nearer the real one than the gap without."], "caution": "Some of these results are doubtful; see the notes after them.", "values": {"host_band_gap_eV": 1.19, "stable_charges": [1, -1], "transition_levels": [{"charges": "+1/-1", "above_valence_band_eV": 0.14, "below_conduction_band_eV": 1.06}], "formation_energy_with_fermi_level_at_valence_band_top_eV": {"+1": 3.58, "-1": 3.85}, "formation_energy_with_fermi_level_in_mid_gap_eV": 3.25, "growth_for_these_energies": {"favours_the_defect": "most", "chemical_potentials_from_elements_at_0_K_eV": {"N": -1.03, "Te": -0.49}, "in_equilibrium_with": ["the phases into which the crystal would decompose, in its place", "elemental Bi", "N₂ gas at 1000 K and 1 bar", "solid Bi₂Se₃ from the Materials Project"]}}, "structure": {"cell": {"a": 4.236, "c": 29.873}, "sites": [["Bi", "6c", 0, 0, 0.4043], ["Te", "3a", 0, 0, 0], ["Se", "6c", 0, 0, 0.2122]], "relaxed_in": "r²SCAN+rVV10", "starting_structure": "a calculated one from the Materials Project"}, "ground_state": {"method": "r²SCAN+rVV10", "program": "our DFT code", "energy_above_hull_meV_per_atom": 41, "magnetic_order": "none"}, "notes_on_the_results": {"notes": ["Aligned by the mean electrostatic potential, HSE06's valence-band top lies 0.18 eV below r²SCAN+rVV10's, and its conduction-band bottom 0.03 eV above r²SCAN+rVV10's, whose gap is 0.98 eV with the supercell's settings. These values leave out spin–orbit coupling, which narrows the ground state's gap by 0.92 eV. Unless it is said below, a deep level stays put while those edges move, so its depth changes by that edge's shift.", "The level (+1/−1) takes more than one electron at once (negative U), and there the charge 0 lies 0.13 eV higher by a hydrogen-like estimate.", "At a charge of −1, it has 3 Bi at 2.26 Å, where Te had 6 Bi at 3.24 Å, and lies 1.0 Å off the site. At a charge of +1, it has 4 Bi at 2.21 to 3.34 Å, where Te had 6 Bi at 3.24 Å, and lies 0.8 Å off the site, and one Bi atom has moved 1.1 Å towards the defect's site.", "These energies put the crystal 41 meV per atom above its competing phases of other formulas, so it is taken as level with them, which narrows the chemical potentials' range or fixes them.", "The remaining notes are on the crystal's structure and ground state.", "Another structure of this formula, one from the Materials Project in space group R3m, lies 40 meV per atom below the crystal."]}, "run_times": {"this_property": ["Our DFT code, r²SCAN single point, 2 runs (5 atoms): 6 s (81 k-points) and 6 s (338 k-points) on 4 vCPUs (Intel Xeon).", "Our DFT code, r²SCAN single point with band energies, 4 runs (5 atoms): from 5 s (121 k-points, bands at 4 k-points) to 8 s (81 k-points, bands at 59 k-points) on 4 vCPUs, summing to 26 s.", "Our DFT code, HSE06 single point with band energies (5 atoms, 100 k-points, bands at 7 k-points): 65 s on 16 vCPUs (AMD EPYC).", "Our DFT code, r²SCAN DFPT Γ-point phonons, permittivity and Born charges with their ground state (5 atoms, 200 k-points, 1,350-point k-mesh for the density and further k-points of its own for the field's response): 44 s on 16 vCPUs (AMD EPYC).", "pydefect, finite-size charge corrections, 6 runs: 2 s each on 4 vCPUs, summing to 12 s.", "Its runs, timed or not, include those on the perfect crystal, and any on an element, but not those behind its hull of competing phases."]}}